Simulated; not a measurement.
{"film": "amorphous In–Ga–Zn oxide (In:Ga:Zn = 1:4:1)", "defect": "none", "method": "Plane-wave PAW DFT in VASP 6.6.1, with the potentials In_d, Ga_d_GW, Zn, O and H, at 450 eV, in a periodic amorphous cell of about 72 metal atoms, made self-consistent at the one k-point (¼, ¼, ¼). Each run begins with a rough one in PBEsol, which in a charged cell gives a BRMIX warning, as it starts from neutral atoms. Every run is a single point at a structure that r²SCAN relaxed in our DFT code, in a cell that a learned potential had quenched. r²SCAN and LAK are meta-GGAs, and HSE06 is a screened hybrid. A quadrupole coupling, as NMR sees it, is C_Q = eQV_zz/h, where V_zz is the largest principal value in size of the electric field gradient at the nucleus, with the atoms at rest and no spin. η is that tensor's asymmetry, from 0 to 1, and near 1 the sign of C_Q means little. Q is 2.85783 for ²H, −25.58 for ¹⁷O, 772 for ¹¹⁵In, 107 for ⁷¹Ga and 122 for ⁶⁷Zn, in mb (Pyykkö, Mol. Phys. 116, 1328, 2018), the last good to 8%. The cores are frozen, so their polarisation is left out. Semicore r²SCAN frees the s and p shells under the metals' d shells, with their _sv_GW potentials at 520 eV. In, Ga and Zn count as bonded to O within 2.65, 2.35 and 2.5 Å, and to H within 2.45, 2.2 and 2.25, and H to O within 1.3.", "film's_making": "The film is modelled by 8 cubic, periodic and stoichiometric cells of 174 atoms, with no surface and no hydrogen of their own. A learned potential cooled each from a melt, at 10 K/ps from 1,900 to 700 K, at no pressure. r²SCAN relaxed the cells to zero pressure, though a cube keeps a shear stress of about 1 GPa, and aged them: it put a vacancy (neutral, and +2) or a proton at each O, or a hydride beside each metal atom, relaxed, undid that and relaxed again, and kept any form that was over 0.04 eV lower with no O–O or metal–metal bond. A wider search can still find lower ones. A sputtered or ALD film isn't made so, and its structure may differ.", "known_errors": "Against PySCF's r²SCAN with all electrons in 11 small molecules, the gradients at In, Ga and Zn were on average 10 to 12% too small with the usual potentials, and 2 to 4% with semicore ones, which free the next s and p shells. With either they were about 4% too small at O, and 3% too large at H. In four cells of amorphous InGaZnO₄, semicore potentials raised In's by 10%, Ga's by 9% and Zn's by 4%. No value here is corrected for that. In five defects' cells with the usual potentials, a cutoff of 600 eV or four k-points moved an element's in r²SCAN by under 1% on average. No larger cell was tried, and no second code has repeated a film.", "lab_check": "Against seven measured couplings of Zn, Ga and O in crystalline oxides and hydroxides, r²SCAN's median miss was 20%, which misses our bar of 15%, LAK's 20% and HSE06's 18%. r²SCAN's were 20 to 26% too small at three Ga, 43% at the one Zn, and up to 17% too large at three O. With semicore potentials, which we tried afterwards, its median miss was 18%. We found none at In or H, or in a film.", "series": "Quadrupole couplings: perfect cells of amorphous In–Ga–Zn oxide (In:Ga:Zn = 1:4:1)", "cell": {"name": "cell 3", "atoms": "In12 Ga48 Zn12 O102", "side_Å": 12.95, "film's_density_g/cm³": 5.53}, "¹¹⁵In": {"columns": "the atom (and its neighbours), its shortest and longest bonds in Å, C_Q in MHz in r²SCAN, LAK, HSE06 and semicore r²SCAN, and η in r²SCAN", "rows": ["0 (6 O) 2.10 2.20 87 85 93 90 0.24", "1 (5 O) 2.04 2.51 -295 -291 -312 -318 0.47", "2 (6 O) 2.12 2.34 177 175 186 202 0.74", "3 (6 O) 2.14 2.44 158 157 166 171 0.52", "4 (5 O) 2.00 2.39 -286 -283 -301 -296 0.39", "5 (5 O) 2.06 2.20 294 289 309 315 0.58", "6 (5 O) 2.04 2.22 128 126 135 146 0.62", "7 (6 O) 2.12 2.42 -105 -103 -110 -105 0.66", "8 (5 O) 2.03 2.36 96 95 98 95 0.39", "9 (5 O) 2.08 2.20 237 234 250 263 0.74", "10 (5 O) 1.99 2.55 -343 -342 -369 -380 0.55", "11 (5 O) 2.01 2.19 283 280 298 313 0.72"], "mean_size_of_C_Q_MHz": {"all": {"r²SCAN": 207, "LAK": 205, "HSE06": 219, "semicore r²SCAN": 225}, "the 8 with 5 O": {"r²SCAN": 245, "LAK": 243, "HSE06": 259, "semicore r²SCAN": 266}, "the 4 with 6 O": {"r²SCAN": 132, "LAK": 130, "HSE06": 139, "semicore r²SCAN": 142}}}, "⁷¹Ga": {"columns": "the atom (and its neighbours), its shortest and longest bonds in Å, C_Q in MHz in r²SCAN, LAK, HSE06 and semicore r²SCAN, and η in r²SCAN", "rows": ["12 (4 O) 1.83 1.89 -12.7 -12.6 -13.1 -14.2 0.89", "13 (5 O) 1.86 2.00 10.8 10.8 11.1 11.5 0.49", "14 (5 O) 1.85 2.16 -13.0 -13.2 -13.7 -14.8 0.40", "15 (4 O) 1.82 1.89 -17.6 -17.6 -18.3 -19.5 0.77", "16 (6 O) 1.88 2.04 10.9 11.1 11.2 -11.2 0.96", "17 (4 O) 1.81 1.92 -19.6 -19.5 -20.4 -21.0 0.69", "18 (4 O) 1.82 1.86 -7.7 -7.7 -8.0 -8.6 0.33", "19 (4 O) 1.82 1.88 20.9 20.9 21.6 23.3 0.69", "20 (4 O) 1.82 1.88 19.9 19.9 20.6 21.3 0.17", "21 (4 O) 1.81 1.88 14.9 14.9 15.3 17.1 0.94", "22 (5 O) 1.91 2.04 15.3 15.4 15.9 17.1 0.65", "23 (4 O) 1.81 1.92 25.7 25.8 26.3 27.9 0.34", "24 (5 O) 1.85 1.98 18.2 18.2 18.7 19.6 0.01", "25 (4 O) 1.82 1.87 15.9 16.0 16.3 17.5 0.75", "26 (4 O) 1.79 2.00 28.2 28.2 29.3 30.3 0.23", "27 (5 O) 1.89 1.99 24.4 24.6 25.0 26.2 0.33", "28 (5 O) 1.85 2.26 -17.8 -18.0 -18.6 -19.6 0.41", "29 (4 O) 1.83 1.88 26.8 26.7 27.5 29.2 0.17", "30 (4 O) 1.81 1.89 -16.7 -16.6 -17.3 -17.7 0.94", "31 (4 O) 1.82 1.86 16.2 16.2 16.7 17.6 0.83", "32 (4 O) 1.82 1.88 11.9 11.8 12.4 12.7 0.89", "33 (5 O) 1.90 1.98 15.8 16.0 16.3 16.8 0.41", "34 (5 O) 1.88 2.08 12.9 13.2 13.5 13.7 0.51", "35 (4 O) 1.81 1.85 -8.2 8.2 -8.6 8.8 0.99", "36 (4 O) 1.82 1.89 21.2 21.2 21.9 23.4 0.69", "37 (4 O) 1.84 1.87 -19.7 -19.7 -20.5 -21.6 0.41", "38 (5 O) 1.88 2.04 -14.0 -14.2 -14.6 -15.4 0.75", "39 (4 O) 1.84 1.89 13.3 13.3 13.7 14.9 0.63", "40 (4 O) 1.81 1.87 11.0 -11.1 -11.5 12.2 1.00", "41 (4 O) 1.84 1.90 16.0 16.0 16.7 17.5 0.52", "42 (4 O) 1.81 1.89 13.5 13.6 14.0 14.9 0.50", "43 (4 O) 1.85 1.89 17.0 16.9 17.6 18.6 0.46", "44 (4 O) 1.84 1.89 10.1 10.1 10.5 10.9 0.09", "45 (4 O) 1.80 1.85 -9.8 -9.9 -10.3 -10.9 0.88", "46 (4 O) 1.81 1.89 23.0 22.8 23.5 25.5 0.87", "47 (5 O) 1.84 2.07 -9.7 -9.8 -10.0 -10.8 0.98", "48 (5 O) 1.88 1.98 -10.8 -11.0 -11.2 -12.0 0.67", "49 (4 O) 1.83 1.89 -18.3 -18.4 -19.2 -20.0 0.32", "50 (4 O) 1.83 1.92 13.2 13.2 13.5 14.4 0.88", "51 (5 O) 1.86 2.03 -8.9 -9.0 -9.5 -9.7 0.92", "52 (4 O) 1.85 1.88 13.8 13.7 14.3 15.4 0.65", "53 (5 O) 1.89 2.02 -12.3 -12.4 -12.7 -13.2 0.41", "54 (4 O) 1.81 1.89 21.5 21.5 22.2 22.9 0.38", "55 (4 O) 1.80 1.88 -12.8 -12.8 -13.6 -14.1 0.72", "56 (5 O) 1.89 2.06 -12.5 -12.6 -13.2 13.9 0.98", "57 (5 O) 1.88 2.06 -18.7 -18.8 -19.3 -20.1 0.82", "58 (4 O) 1.82 1.86 21.1 21.1 22.0 22.9 0.31", "59 (5 O) 1.84 2.18 16.5 16.9 17.1 17.7 0.55"], "mean_size_of_C_Q_MHz": {"all": {"r²SCAN": 15.8, "LAK": 15.9, "HSE06": 16.4, "semicore r²SCAN": 17.3}, "the 31 with 4 O": {"r²SCAN": 16.7, "LAK": 16.7, "HSE06": 17.3, "semicore r²SCAN": 18.3}, "the 16 with 5 O": {"r²SCAN": 14.5, "LAK": 14.6, "HSE06": 15.0, "semicore r²SCAN": 15.8}}}, "⁶⁷Zn": {"columns": "the atom (and its neighbours), its shortest and longest bonds in Å, C_Q in MHz in r²SCAN, LAK, HSE06 and semicore r²SCAN, and η in r²SCAN", "rows": ["60 (4 O) 1.96 2.00 17.9 18.2 18.1 18.2 0.88", "61 (4 O) 1.91 2.01 -16.2 -16.3 -16.8 -17.1 0.15", "62 (4 O) 1.97 2.07 -10.9 -11.1 -11.3 -11.9 0.61", "63 (4 O) 1.96 2.00 18.7 19.0 18.8 20.2 0.60", "64 (4 O) 1.91 2.33 -42.2 -42.7 -44.2 -44.9 0.77", "65 (4 O) 1.95 2.08 20.9 21.1 21.2 22.0 0.94", "66 (5 O) 2.00 2.31 27.0 27.6 27.1 28.6 0.40", "67 (4 O) 1.93 2.15 29.9 30.4 30.2 30.7 0.50", "68 (5 O) 1.96 2.49 17.9 18.3 18.3 18.2 0.56", "69 (4 O) 1.88 2.10 23.5 23.9 23.9 23.5 0.74", "70 (5 O) 1.91 2.29 16.7 17.0 17.0 17.7 0.37", "71 (4 O) 1.85 2.10 -34.1 -34.2 -35.4 -34.0 0.60"], "mean_size_of_C_Q_MHz": {"all": {"r²SCAN": 23.0, "LAK": 23.3, "HSE06": 23.5, "semicore r²SCAN": 23.9}, "the 9 with 4 O": {"r²SCAN": 23.8, "LAK": 24.1, "HSE06": 24.4, "semicore r²SCAN": 24.7}, "the 3 with 5 O": {"r²SCAN": 20.5, "LAK": 21.0, "HSE06": 20.8, "semicore r²SCAN": 21.5}}}, "¹⁷O": {"columns": "the atom (and its neighbours), its shortest and longest bonds in Å, C_Q in MHz in r²SCAN, LAK, HSE06 and semicore r²SCAN, and η in r²SCAN", "rows": ["72 (Ga3) 1.84 2.00 5.28 4.98 5.46 5.29 0.50", "73 (InGaZn2) 1.92 2.22 1.96 -1.78 2.09 1.97 0.93", "74 (InGaZn) 1.81 2.01 5.25 4.79 5.49 5.25 0.78", "75 (InGa2) 1.85 2.13 4.96 4.68 5.13 4.97 0.46", "76 (Ga2Zn2) 1.87 2.33 4.77 4.52 4.93 4.77 0.09", "77 (Ga3) 1.83 1.94 4.50 4.23 4.67 4.52 0.81", "78 (InGa2) 1.85 2.09 5.58 5.17 5.83 5.59 0.53", "79 (InGaZn2) 1.88 2.29 2.63 2.52 2.73 2.62 0.88", "80 (Ga3Zn) 1.86 2.26 3.40 3.23 3.52 3.43 0.52", "81 (InGa3) 1.86 2.51 2.60 2.53 2.66 2.60 0.90", "82 (InZn2) 1.91 1.99 5.72 5.31 5.92 5.71 0.70", "83 (InGa2) 1.82 2.17 4.34 4.00 4.53 4.35 0.48", "84 (Ga3) 1.84 1.90 4.93 4.66 5.12 4.95 0.91", "85 (InGa2) 1.85 2.08 4.16 3.82 4.33 4.16 0.50", "86 (Ga3) 1.87 1.99 6.14 5.77 6.32 6.16 0.27", "87 (InGaZn2) 1.88 2.42 4.64 4.50 4.66 4.61 0.33", "88 (Ga3) 1.86 1.88 5.15 4.82 5.33 5.16 0.28", "89 (In2Ga) 1.81 2.23 5.42 4.96 5.70 5.42 0.53", "90 (InGa2) 1.85 2.11 5.48 5.13 5.67 5.49 0.25", "91 (InGa2) 1.86 2.19 3.78 3.49 3.97 3.80 0.81", "92 (Ga2Zn) 1.81 1.96 4.96 4.56 5.17 4.97 0.37", "93 (Ga3) 1.84 1.89 5.79 5.35 6.02 5.81 0.04", "94 (InGaZn) 1.84 2.08 4.62 4.24 4.84 4.61 0.80", "95 (Ga3Zn) 1.88 2.49 5.63 5.44 5.75 5.64 0.50", "96 (Ga3Zn) 1.89 2.19 2.64 2.50 2.74 2.64 0.86", "97 (In2Ga) 1.81 2.22 4.38 4.06 4.59 4.38 0.54", "98 (In2GaZn) 1.93 2.36 4.07 3.89 4.15 4.05 0.40", "99 (Ga3) 1.84 1.95 4.54 4.21 4.76 4.56 0.30", "100 (Ga2Zn) 1.87 1.93 4.50 4.21 4.68 4.51 0.91", "101 (Ga3) 1.84 1.98 5.23 4.86 5.46 5.25 0.61", "102 (InGaZn) 1.89 2.07 4.93 4.57 5.11 4.93 0.23", "103 (Ga3) 1.85 1.87 5.24 4.81 5.49 5.26 0.18", "104 (Ga3) 1.82 2.03 3.69 3.50 3.82 3.70 0.84", "105 (Ga3) 1.84 2.02 6.24 5.84 6.42 6.26 0.17", "106 (InGa2) 1.84 2.39 -5.20 -4.86 -5.45 -5.23 0.89", "107 (Ga3) 1.86 1.92 5.92 5.51 6.14 5.94 0.48", "108 (Ga2Zn) 1.86 1.97 -4.93 -4.67 -5.10 -4.95 0.91", "109 (InGaZn) 1.80 2.12 5.46 5.15 5.63 5.45 0.42", "110 (Ga2Zn2) 1.82 2.31 -4.33 -4.14 -4.50 -4.35 0.99", "111 (Ga2Zn) 1.86 2.08 4.82 4.64 4.92 4.83 0.66", "112 (InGa2) 1.86 2.17 2.49 -2.31 2.62 2.50 0.97", "113 (Ga3) 1.84 1.87 6.07 5.74 6.25 6.09 0.13", "114 (Ga2Zn) 1.81 1.98 5.27 4.89 5.47 5.28 0.41", "115 (In2Ga) 1.89 2.12 4.58 4.13 4.92 4.59 0.17", "116 (Ga3) 1.84 2.01 -3.34 -3.23 -3.40 -3.35 0.95", "117 (In2Ga2) 1.97 2.16 -2.83 -2.55 -3.05 -2.81 0.60", "118 (Ga2Zn) 1.82 1.98 5.39 5.08 5.55 5.40 0.66", "119 (Ga3) 1.82 1.98 5.00 4.67 5.16 5.01 0.56", "120 (InGa2) 1.89 2.04 6.14 5.69 6.40 6.14 0.42", "121 (In2GaZn) 1.85 2.15 -1.71 -1.62 -1.80 -1.70 0.61", "122 (InGaZn) 1.83 2.06 5.40 4.94 5.64 5.40 0.27", "123 (InGa2Zn) 1.88 2.20 2.52 2.45 2.53 2.51 0.56", "124 (InGa2Zn) 1.85 2.24 -2.00 -1.85 -2.11 -2.02 0.89", "125 (InGa2) 1.85 2.00 5.69 5.38 5.90 5.69 0.11", "126 (Ga2Zn) 1.83 2.07 5.93 5.58 6.10 5.94 0.60", "127 (InGa2) 1.85 2.04 5.64 5.24 5.89 5.65 0.46", "128 (InGa2) 1.88 2.05 5.16 4.72 5.40 5.16 0.34", "129 (InGa3) 1.82 2.34 -3.64 -3.50 -3.74 -3.65 0.72", "130 (InGa2) 1.82 2.15 4.70 4.38 4.88 4.71 0.68", "131 (Ga2Zn) 1.82 1.98 5.46 5.09 5.63 5.47 0.83", "132 (GaZn2) 1.84 2.02 3.36 3.14 3.51 3.37 0.85", "133 (In2Ga) 1.91 2.16 4.69 4.31 4.96 4.69 0.45", "134 (InGaZn) 1.91 2.44 5.16 4.92 5.32 5.17 0.25", "135 (InGa2Zn) 1.89 2.20 2.19 2.09 2.25 2.21 0.47", "136 (Ga2Zn) 1.80 1.98 -4.88 -4.64 -5.04 -4.89 0.76", "137 (InGa2) 1.83 2.12 5.72 5.34 5.91 5.72 0.38", "138 (In2Ga2) 1.89 2.55 -3.23 -3.12 -3.31 -3.22 0.44", "139 (Ga3) 1.86 1.96 4.48 4.26 4.62 4.50 0.59", "140 (InGa2) 1.85 2.12 5.60 5.09 5.89 5.61 0.51", "141 (Ga2Zn) 1.83 1.99 5.82 5.40 6.02 5.83 0.30", "142 (InGa2) 1.82 2.14 5.45 5.07 5.69 5.46 0.35", "143 (InGa2) 1.82 2.12 5.05 4.62 5.31 5.07 0.10", "144 (Ga2Zn) 1.81 2.07 6.06 5.61 6.28 6.08 0.20", "145 (InGa2) 1.82 2.03 5.28 4.80 5.53 5.29 0.30", "146 (In2Ga) 1.84 2.10 4.95 4.58 5.19 4.96 0.71", "147 (InGa2Zn) 1.97 2.23 1.74 1.67 1.75 1.73 0.50", "148 (Ga2Zn) 1.85 1.99 5.65 5.34 5.81 5.66 0.45", "149 (Ga3) 1.81 1.97 3.63 3.37 3.71 3.63 0.12", "150 (GaZn2) 1.90 1.98 3.68 3.54 3.73 3.68 0.69", "151 (In2Ga2) 1.82 2.22 -2.17 -2.02 -2.27 -2.18 0.16", "152 (GaZn2) 1.82 2.01 -3.27 -3.14 -3.39 -3.28 0.76", "153 (Ga3) 1.82 2.08 6.29 5.85 6.51 6.30 0.15", "154 (Ga2Zn) 1.82 2.00 5.87 5.51 6.04 5.88 0.57", "155 (InGa2) 1.86 2.06 4.18 3.87 4.42 4.18 0.60", "156 (Ga3) 1.85 1.98 4.95 4.71 5.08 4.96 0.14", "157 (InGa2) 1.83 2.20 5.87 5.49 6.07 5.88 0.27", "158 (InGa2) 1.85 2.18 6.34 5.97 6.58 6.36 0.09", "159 (InGaZn) 1.86 2.20 5.06 4.74 5.26 5.06 0.96", "160 (Ga2Zn) 1.81 2.03 5.36 5.07 5.49 5.37 0.25", "161 (InGa2) 1.79 2.11 4.28 3.99 4.43 4.29 0.83", "162 (Ga3) 1.88 2.00 4.34 4.13 4.50 4.35 0.65", "163 (InGa2) 1.85 2.27 -6.20 -5.88 -6.37 -6.22 0.91", "164 (InGa2) 1.81 2.10 3.43 -3.27 3.58 3.43 1.00", "165 (Ga2Zn) 1.84 1.96 5.52 5.25 5.65 5.52 0.60", "166 (Ga2Zn) 1.83 1.96 5.45 5.11 5.64 5.46 0.40", "167 (Ga3) 1.88 1.95 4.50 4.29 4.65 4.50 0.74", "168 (InGa2) 1.85 2.20 5.54 5.22 5.73 5.56 0.48", "169 (Ga2Zn) 1.81 2.01 5.10 4.63 5.34 5.11 0.73", "170 (Ga3) 1.86 1.91 5.34 4.95 5.58 5.36 0.44", "171 (InGa2) 1.86 2.18 4.56 4.20 4.80 4.57 0.17", "172 (InGa2) 1.84 2.11 5.87 5.46 6.08 5.88 0.09", "173 (Ga3) 1.84 2.04 4.49 4.17 4.66 4.50 0.33"], "mean_size_of_C_Q_MHz": {"all": {"r²SCAN": 4.68, "LAK": 4.38, "HSE06": 4.85, "semicore r²SCAN": 4.69}, "the 83 with 3 metals": {"r²SCAN": 5.04, "LAK": 4.71, "HSE06": 5.24, "semicore r²SCAN": 5.05}, "the 19 with 4 metals": {"r²SCAN": 3.09, "LAK": 2.94, "HSE06": 3.19, "semicore r²SCAN": 3.09}}}, "run_times": ["r²SCAN ground state, with core levels and field gradients, in VASP (174 atoms): 761 s on 16 vCPUs (AMD EPYC).", "LAK ground state, with core levels and field gradients, in VASP (174 atoms): 938 s on 16 vCPUs (AMD EPYC).", "HSE06 ground state, with core levels and field gradients, in VASP (174 atoms): 3,878 s on 16 vCPUs (AMD EPYC).", "semicore r²SCAN ground state, with core levels and field gradients, in VASP (174 atoms): 2,772 s on 16 vCPUs (AMD EPYC)."]}